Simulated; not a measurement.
{"formula": "Rb2NaAgF6", "space_group": "Fm-3m", "property": "magnetic ground state among collinear orders", "method": {"name": "r²SCAN", "program": "dft", "known_error": "On insulators without a U in our tests, it told rightly whether a magnet has a net moment or is an antiferromagnet in 124 of 135, missed measured ordered moments by 0.4 μB on average, and gave an order to 9 of 22 that really have none. Its competing phases and elements may have used any of our builds. Put on one zero, their energies agreed within 0.13 meV per atom in nine of ten, but about one magnetic run in fifty ended in another state."}, "notes": ["The moments are spins alone, and a site's is that within a sphere whose radius is about 0.4 of its atom's shortest bond."], "caution": "Some of these results are doubtful; see the notes after them.", "values": {"magnetic_order": "antiferromagnetic", "kind_of_order_is_decided_in_this_method": true, "net_moment_μB_per_formula_unit": 0.0, "site_moments_μB": {"Ag": [0.96, -0.96], "F": [0.16, -0.16]}, "list_of_orders": [{"order": "the ground state's order (spins opposed in 2/3 of the Ag–Ag pairs at 6.09 Å)", "energy_meV_per_magnetic_atom": -6.0}, {"order": "spins opposed in half of the Ag–Ag pairs at 6.09 Å", "energy_meV_per_magnetic_atom": -4.9}, {"order": "parallel spins", "energy_meV_per_magnetic_atom": 0}, {"order": "no moments", "energy_meV_per_magnetic_atom": 657}]}, "structure": {"cell": {"a": 8.616}, "sites": [["Rb", "8c", 0.25, 0.25, 0.25], ["Na", "4a", 0, 0, 0], ["Ag", "4b", 0.5, 0.5, 0.5], ["F", "24e", 0.2594, 0, 0]], "relaxed_in": "r²SCAN", "starting_structure": "a calculated one from the Alexandria database"}, "ground_state": {"method": "r²SCAN", "program": "dft", "energy_above_hull_meV_per_atom": 0}, "notes_on_the_results": {"notes": ["By their coarse meshes of k-points, the list's energies can be several meV off.", "Spins are opposed in 2/3 of the Ag–Ag pairs at 6.09 Å and in none at 8.62 Å. The spins form alternating (100) layers, 4.3 Å apart. With its spins parallel, the net moment is 2.00 μB per formula unit, which counts the spin outside the spheres too.", "This is the lowest state found from four collinear starts. The list's distances and energies, per Ag, are from rougher runs with fewer k-points, on the structure relaxed from parallel spins. With the full k-points, and relaxed only where that promised a gain, this state lies 6.0 meV per Ag below parallel spins. Relaxing this order promised next to no gain, so its structure is the one to which the parallel start relaxed. In the list, the state at +657 is a metal.", "Without a U, the gap in r²SCAN of a compound with moments on an open d shell can be several times too narrow."]}}